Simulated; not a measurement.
{"formula": "CsPb2Br5", "space_group": "I4/mcm", "property": "the band gap in the modified Becke–Johnson potential, a semilocal stand-in for a hybrid", "method": {"name": "the mBJ potential, starting from the crystal as relaxed in r²SCAN+rVV10", "program": "VASP 6.6.1", "run_in": "mBJ", "in_general": "Tran and Blaha's potential (2009) is made for gaps. It is self-consistent on the ground state's structure and magnetic order, without spin–orbit coupling. In our tests against measured gaps, it erred by 0.2 eV without bias for 29 common s–p semiconductors, where r²SCAN was 0.55 too low. mBJ averaged 0.7 too low for wide-gap insulators, 0.4 for empty d shells and 1.3 for copper(I). Open d shells can be far off. VASP gives the potential and its levels, and our own scripts find the band edges.", "caveats": ["The authors of mBJ fitted its two parameters to the measured band gaps of 23 solids, and this crystal may have been among them."]}, "values": {"band_gap_in_mBJ_in_eV": 3.83, "excess_of_the_least_direct_gap_over_the_band_gap_in_mBJ_in_eV": 0.2}, "structure": {"cell": {"a": 8.452, "c": 14.983}, "sites": [["Cs", "4a", 0, 0, 0.25], ["Pb", "8h", 0.1653, 0.6653, 0], ["Br", "4c", 0, 0, 0], ["Br", "16l", 0.1527, 0.6527, 0.3691]], "relaxed_in": "r²SCAN+rVV10", "starting_structure": "a calculated one from the Materials Project"}, "notes_on_the_results": {"notes": ["Band gap in mBJ, by VASP, on the structure that r²SCAN+rVV10 gave: 3.83 eV, indirect, from a point near k = (0.5, 0, 0) to the zone-boundary point k = (0, 0, 1). The least direct gap is 4.03 eV, at a point near k = (0.07, 0.07, 1). Here k is in the reciprocal axes of the conventional cell.", "The potential's strength c, which follows from the cell's mean of |∇ρ|/ρ, is 1.31. Becke and Johnson's own potential has c = 1.", "Band gap in r²SCAN+rVV10 itself, by our DFT code in the ground state: 3.40 eV, indirect, from a point near k = (0.53, 0, 0.02) to the zone-boundary point k = (0, 0, 1)."]}, "run_times": {"this_calculation": ["VASP, mBJ ground state and band-edge search (16 atoms, 16 k-points): 51 min on 16 vCPUs (Intel Xeon)."]}}